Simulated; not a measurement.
{"formula": "PrNb3O9", "space_group": "P2_1/c", "property": "band gap", "method": {"name": "HSE06, without phonons or spin–orbit coupling", "program": "our DFT code"}, "notes": ["HSE06's band edges were sought on its k-mesh, at points where the ground state's bands lie at or near their edges, and where its own levels pointed to a narrower gap. So a place that symmetry doesn't fix is usually taken from those bands, and is only rough.", "Real 4f levels can lie within the gap, and absorb light below it.", "Coordinates of k are in the reciprocal axes of the conventional cell.", "The remaining notes are on the crystal's structure and ground state.", "Pr is calculated as trivalent, with its 4f electrons held in the core, so their moment and levels are left out. Its PAW file is pslibrary's, regenerated with an added f projector that was set by agreement with VASP.", "Pr's filled 4f level can really lie above the anions' bands, and narrow the gap greatly. Pr₂O₃'s measured optical gap is 3.9 eV (quoted by Boust et al., arXiv:2110.00400), while in our test HSE06 gave 5.3 with Pr's 4f shell frozen."], "structure": {"cell": {"a": 5.404, "b": 7.645, "c": 16.4, "beta": 92.13}, "sites": [["Pr", "4e", 0.032, 0.2499, 0.4675], ["Nb", "4e", 0.0078, 0.0294, 0.2487], ["Nb", "4e", 0.4726, 0.0178, 0.6003], ["Nb", "4e", 0.4797, -0.0015, 0.1007], ["O", "4e", 0.0947, 0.2451, 0.7418], ["O", "4e", 0.1516, 0.5516, 0.6437], ["O", "4e", 0.1559, 0.5588, 0.1438], ["O", "4e", 0.2667, 0.5367, 0.4827], ["O", "4e", 0.2671, 0.5351, 0.983], ["O", "4e", 0.315, 0.5483, 0.8112], ["O", "4e", 0.3193, 0.5529, 0.3101], ["O", "4e", 0.3549, 0.2488, 0.0814], ["O", "4e", 0.4439, 0.2488, 0.9045]], "relaxed_in": "r²SCAN", "starting_structure": "a measured one from the Crystallography Open Database"}, "values": {"band_gap_eV": 4.47, "gap_type": "indirect", "valence_top_at": "near k = (0.13, 0.31, −0.35)", "conduction_bottom_at": "Γ", "least_direct_gap_eV": 4.52, "least_direct_gap_at": "near k = (0.06, 0, −0.07)"}, "ground_state": {"method": "r²SCAN", "program": "our DFT code", "energy_above_hull_meV_per_atom": 0, "band_gap_eV": 3.47, "magnetic_order_without_4f_moments": "none"}, "notes_on_the_results": {"on_the_method": {"known_error": "In our tests on 35 oxides of early transition metals to which it gave over 4 eV, HSE06's gap was always wider than the measured one, mostly an edge of absorption, by 1.0 eV on average."}}, "run_times": {"this_property": ["Our DFT code, HSE06 single point with band energies (52 atoms, 8 k-points, bands at 7 k-points): 11 min on 16 vCPUs (Intel Xeon)."]}}